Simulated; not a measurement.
{"formula": "InTe", "space_group": "Fm-3m", "property": "relaxed structure and formation energy", "method": {"name": "r²SCAN+rVV10", "program": "dft", "known_error": "On compounds with a large volume per atom in our tests, it missed measured formation enthalpies by 0.06 eV per atom and volumes by 1.7% on average. Its competing phases and elements may have used any of our builds. Put on one zero, their energies agreed within 0.13 meV per atom in nine of ten, but about one magnetic run in fifty ended in another state."}, "notes": ["A learned potential took the relaxation's first steps, and DFT finished it. No distortion of lower symmetry was looked for, except any that an order of spins or orbitals brings, so the crystal may be unstable against one.", "The values with spin–orbit coupling rest on a further run, with no atom moved. All the others leave it out.", "The hull is built from a list of measured and predicted phases of these elements, in the same method. Most of those were relaxed by a learned potential and then loosely by DFT, which in a few left the potential's cell as it was.", "The states at the Fermi level are averaged over about 0.1 eV.", "The measured crystal that matches it was made under high pressure, and may be only metastable at normal pressure.", "The formation energy is relative to fcc In and trigonal Te.", "A real form can lie above another if it is made at high pressure or temperature. DFT can also misrank two forms, as r²SCAN puts rutile above anatase, and hcp Co above bcc."], "structure": {"cell": {"a": 6.19}, "sites": [["In", "4a", 0, 0, 0], ["Te", "4b", 0.5, 0.5, 0.5]], "relaxed_in": "r²SCAN+rVV10", "before_relaxation": {"source": "a measured one from the Crystallography Open Database", "space_group": "Fm-3m", "cell": {"a": 6.16}, "sites": [["In", "4a", 0, 0, 0], ["Te", "4b", 0.5, 0.5, 0.5]]}}, "values": {"formation_energy_eV_per_atom": -0.39, "energy_above_hull_meV_per_atom": 48, "cohesive_energy_eV_per_atom": 2.97, "band_gap_eV": 0.0, "states_at_fermi_level_per_eV_per_atom": 0.45, "unenhanced_sommerfeld_coefficient_mJ_per_K2_per_mol_of_atoms": 1.05, "density_g_per_cm3": 6.79, "volume_Å3_per_atom": 29.65, "magnetic_order": "none", "formation_energy_with_spin_orbit_eV_per_atom": -0.385, "band_gap_with_spin_orbit_eV": 0.0, "states_at_fermi_level_with_spin_orbit_per_eV_per_atom": 0.45, "dimensions_of_bonding": 3, "is_polar": false, "nearest_neighbours_Å": {"In–Te": 3.1}, "neighbours": {"In": "6 Te at 3.10 Å [InTe₆ octahedron]", "Te": "6 In at 3.10 Å"}, "lowest_mixture_of_other_formulas": [{"formula": "In4Te3", "space_group": "Pnnm", "share_of_atoms": 0.553, "formation_energy_eV_per_atom": -0.377, "structure_is_from": "the Materials Project"}, {"formula": "In7Te10", "space_group": "R32", "share_of_atoms": 0.447, "formation_energy_eV_per_atom": -0.424, "structure_is_from": "the Materials Project"}], "energy_above_that_mixture_meV_per_atom": 7}, "measured": ["Measured at an unlisted temperature: a = 6.160 Å (Science 147, 1569, 1965; COD 1539306). That crystal was made under high pressure. The relaxed volume is 1.5% larger.", "The measured electron–phonon coupling is 0.63, by McMillan's formula, on a polycrystal (Kriener et al., arXiv:2206.03705, 2022).", "The measured superconducting critical temperature is 3.51 K, by magnetisation, on a polycrystal (Kriener et al., arXiv:2206.03705, 2022).", "Measured on InTe (I4/mcm): band gap 0.22 eV (polycrystal, optical absorption).", "Measured on InTe (tetragonal TlSe-type, I4/mcm): band gap 0.4 eV (77 K, scanning tunnelling spectroscopy).", "Measured on InTe (I4/mcm): density 6.29 g/cm³ (298 K).", "Measured on InTe (tetragonal, I4/mcm): density 6.29 g/cm³.", "Measured on InTe (I4/mcm): formation enthalpy -71.2 kJ/mol (298.15 K, direct synthesis in a calorimetric bomb).", "Measured on InTe (I4/mcm): formation enthalpy -17.2 kcal/mol (298 K).", "Measured on InTe (I4/mcm): formation enthalpy -71.2 kJ/mol, or -0.369 eV/atom (298.15 K, direct synthesis in a calorimetric bomb).", "Measured: volume 29.22 Å³/atom (diffraction)."], "notes_on_the_results": {"notes": ["Through its 6 Te, In shares edges with 12 In, and corners with 6 In (In–Te–In 180°).", "The crystal lies 48 meV per atom above another structure of this formula, one built by analogy with a form of InSe, in space group R3m. That structure has a formation energy of −0.439 eV per atom and 35.7 Å³ per atom, and is listed with 4 atoms in its primitive cell. On its own mesh of k-points, that structure's gap is 0.7 eV in r²SCAN+rVV10 (a full calculation, which looks between those k-points, may find it up to 1 eV narrower, or closed).", "The relaxed crystal is itself among the listed phases, one from the Materials Project, and the Materials Project or the COD lists a sample in its space group.", "No moments survive from a start with parallel spins. The first, coarse run had moments, which died in the relaxation."]}, "run_times": {"relaxation_and_ground_state": ["r²SCAN+rVV10 single point, 3 runs (2 atoms): from 7 s (1,024 k-points, light settings) to 9 s (5×5×5 k-mesh, spin-polarised) on 4 vCPUs (Intel Xeon), summing to 24 s.", "r²SCAN+rVV10 relaxation, 3 runs (2 atoms): from 10 s (12×12×12 k-mesh, spin-polarised, 5 steps) to 20 s (15×15×15 k-mesh, 4 steps) on 4 vCPUs, summing to 43 s.", "r²SCAN+rVV10 single point with band energies (2 atoms, 9×9×9 k-mesh, bands at 132 k-points): 8 s on 4 vCPUs (Intel Xeon).", "r²SCAN+rVV10 single point with density of states (2 atoms, 13×13×13 k-mesh): 8 s on 4 vCPUs (Intel Xeon).", "r²SCAN+rVV10+SOC single point with density of states (2 atoms, 13×13×13 k-mesh): 17 s on 4 vCPUs (Intel Xeon).", "Together these used 6.7 vCPU-minutes."]}}